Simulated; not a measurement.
{"formula": "Rb4Mg3Br10", "space_group": "I4/mmm", "property": "electric field gradients and quadrupole couplings", "method": {"name": "r²SCAN+rVV10", "program": "dft", "known_error": "In our tests on 74 crystals, 83 quadrupole couplings of various elements lay typically 10% from the measured ones, and within 25% four times in five, though small ones can be far off."}, "notes": ["The gradients are for atoms at rest. Vzz is the tensor's principal value of largest size. A coupling is the size of eQVzz/h, for the isotope's tabulated quadrupole moment Q (Stone, IAEA, INDC(NDS)-0833, 2021). A site's number counts its element's sites in the structure's order.", "The remaining notes are on the crystal's structure and ground state.", "The gap of a halide in r²SCAN+rVV10 is typically 25 to 35% too narrow, by our tests."], "values": {"sites": {"Rb1": {"Vzz_1e21_V_per_m2": -1.19, "asymmetry": 0.0, "isotope": "87Rb", "quadrupole_coupling_size_MHz": 3.85, "highest_NQR_line_MHz": 1.92}, "Rb2": {"Vzz_1e21_V_per_m2": 0.29, "asymmetry": 0.0, "isotope": "87Rb", "quadrupole_coupling_size_MHz": 0.922, "highest_NQR_line_MHz": 0.461}, "Mg1": {"Vzz_1e21_V_per_m2": -0.055, "asymmetry": 0.0, "isotope": "25Mg", "quadrupole_coupling_size_MHz": 0.263, "highest_NQR_line_MHz": 0.079}, "Mg2": {"Vzz_1e21_V_per_m2": -0.28, "asymmetry": 0.0, "isotope": "25Mg", "quadrupole_coupling_size_MHz": 1.33, "highest_NQR_line_MHz": 0.398}, "Br1": {"Vzz_1e21_V_per_m2": 18.2, "asymmetry": 0.04, "Vzz_axis": "at right angles to c (towards a neighbouring Mg)", "isotope": "79Br", "quadrupole_coupling_size_MHz": 136, "highest_NQR_line_MHz": 67.8}, "Br2": {"Vzz_1e21_V_per_m2": 18.4, "asymmetry": 0.0, "Vzz_axis": "along c (towards a neighbouring Mg)", "isotope": "79Br", "quadrupole_coupling_size_MHz": 138, "highest_NQR_line_MHz": 68.8}, "Br3": {"Vzz_1e21_V_per_m2": 10.2, "asymmetry": 0.0, "Vzz_axis": "along c (towards a neighbouring Mg)", "isotope": "79Br", "quadrupole_coupling_size_MHz": 76.5, "highest_NQR_line_MHz": 38.2}, "Br4": {"Vzz_1e21_V_per_m2": 17.7, "asymmetry": 0.08, "Vzz_axis": "at right angles to c (towards a neighbouring Mg)", "isotope": "79Br", "quadrupole_coupling_size_MHz": 132, "highest_NQR_line_MHz": 66.1}}}, "structure": {"cell": {"a": 5.285, "c": 37.904}, "sites": [["Rb", "4e", 0, 0, 0.2998], ["Rb", "4e", 0, 0, 0.4318], ["Mg", "2a", 0, 0, 0], ["Mg", "4e", 0, 0, 0.1416], ["Br", "4c", 0, 0.5, 0], ["Br", "4e", 0, 0, 0.0699], ["Br", "4e", 0, 0, 0.2106], ["Br", "8g", 0, 0.5, 0.138]], "relaxed_in": "r²SCAN+rVV10", "starting_structure": "a calculated one from the Alexandria database"}, "ground_state": {"method": "r²SCAN+rVV10", "program": "dft", "energy_above_hull_meV_per_atom": 14, "magnetic_order": "none"}, "notes_on_the_results": {"notes": ["By Löwdin's projections, Br1's p orbital along the axis of Vzz holds 1.85 electrons, and the two across it 1.96 each on average; Br2's p orbital along the axis of Vzz holds 1.85 electrons, and the two across it 1.96 each on average; Br4's p orbital along the axis of Vzz holds 1.85 electrons, and the two across it 1.95 each on average. These counts move charge from anions to cations, so they compare only between sites with like neighbours, and to about 0.03 electron. In our tests an imbalance of under 0.2 electron followed the gradient poorly."]}, "run_times": {"this_property": ["r²SCAN+rVV10 single point with electric field gradients (17 atoms, 81 k-points): 33 s on 4 vCPUs (Intel Xeon).", "r²SCAN+rVV10 single point (17 atoms, 81 k-points): 42 s on 4 vCPUs (Intel Xeon).", "Together these used 5.0 vCPU-minutes."]}}